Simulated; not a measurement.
{"formula": "Ba3B2N4", "space_group": "P2_12_12_1", "property": "band gap under pressure", "method": {"name": "r²SCAN, from cells of slightly less and more volume with the shape and atoms relaxed, at 0 K", "program": "dft", "known_error": "In our tests of r²SCAN on nine mostly stiff crystals without moments, the gap's dE/d ln V was on average 1.0 eV from the measured one and its dE/dP 7 meV per GPa, though a soft crystal's error per GPa can be many times that."}, "notes": ["The remaining notes are on the crystal's structure and ground state.", "The gap in r²SCAN is typically 20 to 30% too narrow, by our tests."], "caution": "Some of these results are doubtful; see the notes after them.", "structure": {"cell": {"a": 4.261, "b": 11.063, "c": 14.795}, "sites": [["Ba", "4a", 0.0982, 0.1878, 0.386], ["Ba", "4a", 0.1488, 0.4628, 0.8296], ["Ba", "4a", 0.2263, 0.345, 0.093], ["B", "4a", 0.0952, 0.0002, 0.0209], ["B", "4a", 0.234, 0.1421, 0.7614], ["N", "4a", 0.0678, 0.3995, 0.4954], ["N", "4a", 0.0912, 0.2466, 0.7422], ["N", "4a", 0.148, 0.9662, 0.2839], ["N", "4a", 0.2142, 0.1112, 0.0367]], "relaxed_in": "r²SCAN", "starting_structure": "a measured one from the Crystallography Open Database"}, "values": {"gap_slope_with_pressure_meV_per_GPa": -6.8, "gap_slope_with_log_volume_eV": 0.41, "least_direct_gap_slope_with_log_volume_eV": 0.11, "hydrostatic_bulk_modulus_GPa": 59.3}, "ground_state": {"method": "r²SCAN", "program": "dft", "energy_above_hull_meV_per_atom": 0, "band_gap_eV": 2.88, "magnetic_order": "none"}, "notes_on_the_results": {"notes": ["With 2% less and more volume (steps of 0.02 in ln V), and the shape and atoms relaxed, the pressure changes by +1.24 and −1.13 GPa, which is a bulk modulus of 59.3 GPa. Each 1% of volume changes a by 0.39%, b by 0.29% and c by 0.32%.", "The r²SCAN gap changes by −9 meV when squeezed and by +7 meV when stretched, so dE/d ln V is 0.41 eV and dE/dP is −6.8 meV per GPa.", "The least direct gap changes by −3 meV when squeezed and by +2 meV when stretched, so its dE/d ln V is 0.11 eV and its dE/dP is −1.9 meV per GPa.", "A slope of under 1 eV in the volume is within the method's error, so even its sign is unsure."]}, "run_times": {"this_property": ["r²SCAN relaxation in a fixed cell, 6 runs (36 atoms, 60 k-points): from 35 s (3 steps) to 78 s (5 steps) on 16 vCPUs (AMD EPYC), summing to 5.4 min.", "r²SCAN single point with band energies, 3 runs (36 atoms): from 20 s (12 k-points, bands at 16 k-points) to 41 s (12 k-points, bands at 52 k-points) on 16 vCPUs (AMD EPYC), summing to 1.7 min.", "Together these used 1.9 vCPU-hours."]}}